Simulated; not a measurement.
{"reaction": "[Ga(H₂O)₆]³⁺ + NO₃⁻ ⇌ [Ga(NO₃)(H₂O)₅]²⁺ + H₂O", "what": "Binding of NO₃⁻, to give Ga(III) with 1 × nitrate, at a net charge of +2", "ligand": {"name": "nitrate", "as_a_neutral_molecule": "HNO₃", "SMILES_without_its_movable_protons,_and_with_its_donors_numbered": "[O-:1][N+]([O-:2])=[O:3]"}, "about": "An equilibrium in water at 25 °C and infinite dilution, of the sort that decides what wet etches, cleans and polishes dissolve and keep in solution. A complex here has one central atom, and is given in its lowest form found, with whatever number of bound waters that has. Ions and ligands are crossed to fill series, so many of these species would really precipitate, polymerise or react further, or form too slowly to be seen, and none of that is considered.", "series": ["Binding of NO₃⁻, to give M(III) with 1 × nitrate, at a net charge of +2", "Binding of L, with a charge of −1, to give Ga(III) with 1 × L, at a net charge of +2", "Binding of NO₃⁻, to give Ga(III) with n × nitrate, at a net charge of +3 − n"], "method": {"solvent": "There are two models of the water, both inside a continuum. The fuller one gives each solute 12 explicit outer waters, beyond any that are bound to its centre. The other has no outer waters. The continuum has no hydrogen bonds, and hydrates small or highly charged ions too weakly, so without outer waters a reaction that neutralises charge is often too favourable by many powers of ten.", "structures": "The learned potential OrbMol-v2, with a cheap continuum and corrections from DFT, searched the number of bound waters, the donors, the protons' places, the shape and the conformation. The lowest forms were then relaxed in B3LYP-D4 by PySCF, in C-PCM water with SMD's radii, with def2-SVP on H to F, def2-TZVP on heavier atoms (less the main groups' f functions), and diffuse functions on N, chalcogens and halogens. They were ranked by their free energy in ωB97M-V, the main method, less 8 kJ/mol for each bound water, which is our estimate of its gain from outer waters. The lowest was given outer waters, as were any close second and any likely form with one or two more bound waters, which may last only among outer ones. The lowest of those was then taken, by that method and the potential's vibrations, or by DFT's own where those were in doubt. It's used in every method. The model with no outer waters uses the form from which that cluster was begun, which needn't be its own lowest. Except under its clusters, a species is described below as it is with no outer waters.", "outer_waters": "The learned potential searched about 250 arrangements of the outer waters on that form, and B3LYP-D4 relaxed the whole of the likeliest cluster in which the solute keeps its protons and ligands. Its vibrations are from one-sided differences of DFT's forces, less the potential's estimate of their anharmonic error. A solute X has the chemical potential of X(H₂O)₁₂, less that of (H₂O)₁₂ at a twelfth of the liquid's concentration. One minimum so stands for the liquid's many arrangements. Bound waters may come off as it relaxes, which leaves more than 12 outer ones, and those further ones are subtracted at water's own chemical potential. The solute's conformation isn't searched again among the waters, so it may keep an inner hydrogen bond that they would really open. A free ligand, or an ion with only water's ligands, usually has the mean of two or three independent searches. Any CCSD(T) value with outer waters is ωB97M-V's, plus what CCSD(T) changes in the reaction without them, in which each proton is for this counted as H₃O⁺ less H₂O. There is none if a species has another form among the waters.", "free_energies": "All methods share the terms for nuclear motion: a rigid rotor with B3LYP-D4's unscaled harmonic vibrations, from differences of its forces, with Grimme's free-rotor entropy for modes under about 100 cm⁻¹. Small imaginary wavenumbers, which waters' nearly free turns often give, count as real. The terms include the spin's multiplicity and the symmetry number, which for a complex and its clusters is that of its donors on the nearest ideal polyhedron, halved if it's chiral and its ligand isn't. A linear complex has the whole molecule's, if that is larger. Other forms, conformers and orbital degeneracy aren't counted. Solutes are at 1 mol/L, and water is the pure liquid.", "energies": "Final energies are single points by PySCF, in the def2-TZVPD basis with density fitting, in SMD's continuum of water at 25 °C, with SMD18's radii for Br and I and at least 2 Å for each metal. Elements past Kr have def2's scalar-relativistic core potentials, and there is no other relativity, no spin–orbit coupling and no counterpoise correction. The second continuum is C-PCM, with 1.2 times the van der Waals radii (1.32 Å for H, and at least 2.4 Å for metals) and no surface tensions. The values in a vacuum are on the same structures. There most ions with two or more negative charges don't bind their last electrons, which only the basis holds in. CCSD(T) is a composite estimate of its basis limit in a vacuum, with ωB97M-V's solvation energy added: Hartree–Fock in quadruple zeta, MP2's correlation extrapolated from triple and quadruple zeta (both by PySCF), and Psi4's DLPNO-CCSD(T) less its local MP2 in triple zeta, with its normal cut-offs, but for a tight one on pairs and looser ones on triples. The bases are jun-cc-pV(n+d)Z for H, B to F and Al to Cl, cc-pwCVnZ for the d block, and aug-cc-pwCVnZ less its highest diffuse shell for the heavier p block, with core potentials from Cu on. The d block's outer cores and the heavier p block's d shells are correlated, and other cores are frozen. On 14 small reactions of ours, the local approximation was 0.014 eV (0.6% of their mean size) from canonical CCSD(T) on average, and at most 0.04 eV (3%), and bound every complex a little too weakly.", "water": "With outer waters, a water molecule's chemical potential is the step from (H₂O)₁₂ to (H₂O)₁₃, by the means of about 16 searches of each. Without them, it's that of one molecule in the continuum, at 55.34 mol/L.", "properties": "Charges, spins and Wiberg's bond orders are of ωB97M-V's orbitals in SMD, in intrinsic atomic orbitals that are built on the free atoms' Hartree–Fock orbitals. The frontier levels are that calculation's too, where the lowest empty one is often a diffuse state, and the dipole is about the centre of mass.", "tests": "Of 464 species that were searched again with twice the starts, 13 came out over 14 kJ/mol lower with outer waters, which is 2.5 powers of ten in a constant, and 13 as much higher. The largest fall was 25 kJ/mol. Of 925 searches of outer waters on ions that had several, 1 ended over 25 kJ/mol above their middle one, or the lower of two. Such a stray is left out, but wouldn't be noticed in a complex with a ligand, which nearly always has only one. In 189 reactions with no outer waters, ωB97M-V/def2-QZVPPD was 2.9 kJ/mol from the main method on average (4.2% of their free energies' mean size). In 189 reactions with no outer waters, ωB97M-V by Psi4 was 0.9 kJ/mol from the main method on average (1.3% of their free energies' mean size).", "runs": "The runs below include those on rival forms, whose warnings needn't apply to the forms that are used."}, "results": [{"model": "with 12 outer waters", "equation": "[Ga(H₂O)₆]³⁺ + NO₃⁻ ⇌ [Ga(NO₃)(H₂O)₅]²⁺ + H₂O", "known_error": "Against 553 binding constants that were measured, or follow from measured constants, ωB97M-V's values with 12 outer waters were 2.5 powers of ten off on average (50% of their mean size), with a mean error of +1.8. The other methods' average misses were: PBE0-D3(BJ) 3.3, r²SCAN-D4 2.9, CCSD(T) 2.5 (on 131). Between like-charged cases that differ only in the ion or the ligand, the 2741 changes were off by 67% of their measured mean size, and 92% of the 1754 of a power of ten or more had the right sign. Within one oxidation state, the 2708 changes were off by 67% of their measured mean size, and 92% of the 1736 of a power of ten or more had the right sign. The check of ωB97M-V, whose marks were 2 powers of ten, 50% and 85%, was missed. For the 270 with a ligand that we class, like this one, as binding by one donor, the mean error was +0.3, with a standard deviation of 1.9. For the 51 with this case's charges, the mean error was +0.3, with a standard deviation of 2.1. For the 7 with this ion, the mean error was +3.3, with a standard deviation of 3.2. For the 27 with this ligand, the mean error was +0.6, with a standard deviation of 1.5.", "scatter": "Independent searches of one solute's outer waters scatter by about 6 kJ/mol, which here is a standard deviation of about 1.3 in the value.", "log₁₀ K of binding": {"ωB97M-V": -0.9, "PBE0-D3(BJ)": 0.2, "r²SCAN-D4": 0.2, "CCSD(T)": 0.7}, "agreement": "The 4 methods differ in sign, and span 1.6. They share the structures and the model of the water, whose errors aren't in that spread."}, {"model": "with no outer waters", "equation": "[Ga(H₂O)₆]³⁺ + NO₃⁻ ⇌ [Ga(NO₃)(H₂O)₅]²⁺ + H₂O", "known_error": "Against 553 binding constants that were measured, or follow from measured constants, ωB97M-V's values with no outer waters were 9.3 powers of ten off on average (185% of their mean size), with a mean error of +9.3. The other methods' average misses were: PBE0-D3(BJ) 10.0, r²SCAN-D4 10.1, LC-ωPBE-D3(BJ) 10.4, CCSD(T) 9.1 (on 188). Between like-charged cases that differ only in the ion or the ligand, the 2741 changes were off by 121% of their measured mean size, and 93% of the 1754 of a power of ten or more had the right sign. Within one oxidation state, the 2708 changes were off by 120% of their measured mean size, and 93% of the 1736 of a power of ten or more had the right sign. The check of ωB97M-V, whose marks were 2 powers of ten, 50% and 85%, was missed. For the 270 with a ligand that we class, like this one, as binding by one donor, the mean error was +6.9, with a standard deviation of 5.1. For the 51 with this case's charges, the mean error was +10.5, with a standard deviation of 5.4. For the 7 with this ion, the mean error was +16.2, with a standard deviation of 8.6. For the 27 with this ligand, the mean error was +2.0, with a standard deviation of 1.7.", "log₁₀ K of binding": {"ωB97M-V": 2.7, "PBE0-D3(BJ)": 2.6, "r²SCAN-D4": 3.4, "LC-ωPBE-D3(BJ)": 2.2, "CCSD(T)": 4.3}, "agreement": "The 5 methods agree in sign, and span 2.1, or 78% of ωB97M-V's value. They share the structures and the model of the water, whose errors aren't in that spread.", "in_another_continuum": {"ωB97M-V in C-PCM": 7.6}}], "free_energy's_parts_kJ_per_mol": {"ωB97M-V energy in a vacuum": -1168.1, "ωB97M-V SMD solvation": 1141.3, "B3LYP-D4 nuclear motion, with spin and symmetry": 11.3, "total with no outer waters": -15.5, "ωB97M-V change to the model with outer waters": 20.6, "total with 12 outer waters": 5.1}, "species": [{"species": "[Ga(H₂O)₆]³⁺", "spin": "singlet", "coordination_number": 6, "shape": "octahedral", "bonds_to_the_centre": [{"donor": "H₂O", "B3LYP-D4_lengths_Å": [1.991, 1.992, 1.993, 1.997, 1.997, 1.997], "ωB97M-V_bond_orders": [0.4, 0.4, 0.4, 0.41, 0.41, 0.41]}], "ωB97M-V_charges_e": {"Ga": 1.45, "H₂O, on average": 0.26}, "most_positive_proton": {"on": "O", "ωB97M-V_charge_e": 0.459, "B3LYP-D4_bond_length_Å": 0.974}, "ωB97M-V_levels_eV": {"highest filled": -13.334, "lowest empty": 0.024}, "ωB97M-V_dipole_D": 5.44, "ωB97M-V_SMD_solvation_energy_kJ_per_mol": -2002.0, "CCSD_T1_diagnostic": 0.0099, "B3LYP-D4_zero_point_energy_kJ_per_mol": 399.4, "symmetry_number": 24, "searched": {"relaxations by the learned potential": 264, "constitutions ranked by DFT": 7, "forms that DFT began to relax": 4}, "its_clusters_with_outer_waters": [{"hydrogen_bonds_given_to_the_outer_waters": 12, "hydrogen_bonds_taken_from_them": 1, "ωB97M-V_charge_on_them_e": 1.03, "B3LYP-D4_bonds_to_the_centre_Å": {"H₂O": [1.981, 1.985, 1.989, 1.994, 2.031, 2.034]}, "ωB97M-V_chemical_potential_less_that_with_no_outer_waters_kJ_per_mol": -91.6}, {"hydrogen_bonds_given_to_the_outer_waters": 12, "hydrogen_bonds_taken_from_them": 2, "ωB97M-V_charge_on_them_e": 1.04, "B3LYP-D4_bonds_to_the_centre_Å": {"H₂O": [1.981, 1.982, 1.991, 1.997, 2.013, 2.026]}, "ωB97M-V_chemical_potential_less_that_with_no_outer_waters_kJ_per_mol": -92.7}, {"hydrogen_bonds_given_to_the_outer_waters": 12, "hydrogen_bonds_taken_from_them": 1, "ωB97M-V_charge_on_them_e": 1.04, "B3LYP-D4_bonds_to_the_centre_Å": {"H₂O": [1.988, 1.988, 1.991, 1.993, 2.008, 2.031]}, "ωB97M-V_chemical_potential_less_that_with_no_outer_waters_kJ_per_mol": -103.5}]}, {"species": "NO₃⁻", "spin": "singlet", "ωB97M-V_most_negative_donor's_charge_e": -0.6, "ωB97M-V_levels_eV": {"highest filled": -9.76, "lowest empty": 1.329}, "ωB97M-V_dipole_D": 0.0, "ωB97M-V_SMD_solvation_energy_kJ_per_mol": -255.6, "CCSD_T1_diagnostic": 0.0188, "B3LYP-D4_zero_point_energy_kJ_per_mol": 36.6, "symmetry_number": 6, "searched": {"relaxations by the learned potential": 132, "constitutions ranked by DFT": 1, "forms that DFT began to relax": 1}, "its_clusters_with_outer_waters": [{"hydrogen_bonds_given_to_the_outer_waters": 0, "hydrogen_bonds_taken_from_them": 5, "ωB97M-V_charge_on_them_e": -0.22, "ωB97M-V_chemical_potential_less_that_with_no_outer_waters_kJ_per_mol": 8.0}, {"hydrogen_bonds_given_to_the_outer_waters": 0, "hydrogen_bonds_taken_from_them": 5, "ωB97M-V_charge_on_them_e": -0.22, "ωB97M-V_chemical_potential_less_that_with_no_outer_waters_kJ_per_mol": 6.3}, {"hydrogen_bonds_given_to_the_outer_waters": 0, "hydrogen_bonds_taken_from_them": 6, "ωB97M-V_charge_on_them_e": -0.24, "ωB97M-V_chemical_potential_less_that_with_no_outer_waters_kJ_per_mol": 8.5}]}, {"species": "[Ga(NO₃)(H₂O)₅]²⁺", "spin": "singlet", "coordination_number": 6, "shape": "octahedral", "opposite_each_other": ["H₂O and H₂O", "H₂O and H₂O", "H₂O and O of NO₃"], "bonds_to_the_centre": [{"donor": "O of NO₃", "B3LYP-D4_lengths_Å": [1.992], "ωB97M-V_bond_orders": [0.44]}, {"donor": "H₂O", "B3LYP-D4_lengths_Å": [1.983, 1.997, 1.998, 2.007, 2.008], "ωB97M-V_bond_orders": [0.42, 0.4, 0.4, 0.39, 0.4]}], "ωB97M-V_charges_e": {"Ga": 1.41, "NO₃": -0.63, "H₂O, on average": 0.25}, "most_positive_proton": {"on": "O", "ωB97M-V_charge_e": 0.459, "B3LYP-D4_bond_length_Å": 0.974}, "ωB97M-V_levels_eV": {"highest filled": -11.174, "lowest empty": 0.154}, "ωB97M-V_dipole_D": 22.65, "ωB97M-V_SMD_solvation_energy_kJ_per_mol": -1085.5, "CCSD_T1_diagnostic": 0.0139, "B3LYP-D4_zero_point_energy_kJ_per_mol": 376.4, "symmetry_number": 4, "searched": {"relaxations by the learned potential": 528, "constitutions ranked by DFT": 18, "forms that DFT began to relax": 8}, "B3LYP-D4_harmonic_wavenumbers_cm⁻¹": "43 53 101 113 120 132 142 156 171 180 181 194 197 210 219 236 280 341 351 389 416 424 442 472 484 492 509 650 729 746 749 761 768 778 817 860 1072 1323 1513 1586 1588 1591 1593 1597 3452 3707 3708 3711 3715 3749 3780 3780 3783 3785", "B3LYP-D4_atoms_Å": "Ga 0.000 0.000 0.000; O 1.986 -0.145 -0.019; N 2.723 -1.072 0.519; O 3.906 -0.823 0.679; O 2.211 -2.155 0.827; O -0.029 -0.093 2.006; O -1.977 0.345 -0.012; O 0.035 0.144 -1.993; O -0.265 -1.958 -0.162; O 0.304 1.972 0.082; H -2.466 0.070 -0.809; H 1.104 2.279 0.547; H -0.216 1.001 -2.383; H -0.376 0.687 2.476; H -1.052 -2.329 0.277; H -0.438 2.516 0.402; H 0.533 -2.404 0.212; H -2.480 0.021 0.757; H -0.434 -0.548 -2.493; H -0.445 -0.876 2.408", "its_clusters_with_outer_waters": [{"hydrogen_bonds_given_to_the_outer_waters": 9, "hydrogen_bonds_taken_from_them": 1, "ωB97M-V_charge_on_them_e": 0.84, "B3LYP-D4_bonds_to_the_centre_Å": {"O of NO₃": [2.064], "H₂O": [1.969, 1.973, 1.993, 1.997, 2.012]}, "ωB97M-V_chemical_potential_less_that_with_no_outer_waters_kJ_per_mol": -76.7}], "the_first_cluster's_B3LYP-D4_atoms_Å": "Ga 0.000 0.000 0.000; O 1.952 -0.666 0.059; N 2.411 -1.698 0.677; O 3.600 -1.709 0.975; O 1.653 -2.647 0.935; O -0.210 -0.360 1.953; O -1.853 0.662 -0.151; O 0.319 0.402 -1.926; O -0.524 -1.890 -0.451; O 0.794 1.750 0.430; H -2.322 0.344 -0.975; H 1.456 1.731 1.194; H -0.287 1.098 -2.304; H -0.545 0.463 2.413; H -1.462 -2.205 -0.274; H 0.150 2.491 0.630; H 0.095 -2.478 0.039; H -2.465 0.524 0.625; H 0.231 -0.395 -2.523; H -0.875 -1.070 2.175; O -2.422 4.023 -1.140; H -2.126 3.353 -1.801; H -3.367 3.851 -1.012; O 0.054 -1.894 -3.244; H -0.689 -1.963 -3.864; H -0.275 -2.267 -2.403; O -2.924 -2.855 0.041; H -3.714 -2.361 -0.292; H -3.028 -3.770 -0.260; O 2.484 1.661 2.428; H 3.099 2.410 2.449; H 1.966 1.720 3.272; O -2.206 -2.047 2.528; H -2.234 -2.670 3.269; H -2.502 -2.535 1.722; O -5.030 -1.370 -0.918; H -5.772 -1.840 -1.332; H -5.434 -0.781 -0.260; O -3.424 0.326 1.989; H -4.390 0.347 1.918; H -3.180 -0.573 2.313; O 0.906 1.811 4.652; H 0.956 1.021 5.210; H 0.022 1.767 4.224; O -1.362 1.810 3.059; H -1.258 2.528 2.393; H -2.246 1.424 2.878; O -3.039 -0.173 -2.381; H -3.847 -0.581 -1.988; H -2.512 -0.915 -2.718; O -1.519 2.097 -2.929; H -2.225 1.416 -2.949; H -1.402 2.386 -3.847; O -0.919 3.664 1.053; H -0.516 4.520 1.263; H -1.516 3.821 0.269"}], "run_times": ["a search by a learned potential (OrbMol-v2, with a cheap continuum), with single points by B3LYP-D4 in C-PCM water in PySCF, 4 runs (3 to 23 atoms): 18 to 282 s each on 8 vCPUs (AMD EPYC).", "relaxation of the likeliest forms by B3LYP-D4 in C-PCM water, in PySCF, 2 runs (19 to 20 atoms): 287 to 467 s each on 8 vCPUs (AMD EPYC).", "a search by a learned potential (OrbMol-v2, with a cheap continuum), with single points and forces by B3LYP-D4 in C-PCM water in PySCF, 3 runs (20 to 22 atoms): 124 to 423 s each on 8 vCPUs (AMD EPYC, Intel Xeon).", "relaxation of the likeliest forms by B3LYP-D4 in C-PCM water, in PySCF, 2 runs (3 to 4 atoms): 17 to 21 s each on 4 vCPUs (AMD EPYC).", "vibrations by B3LYP-D4 in C-PCM water, in PySCF, 2 runs (3 to 4 atoms): 5 to 14 s each on 4 vCPUs (AMD EPYC, Intel Xeon).", "def2-TZVPD single points in PySCF, in four functionals in SMD water, and in ωB97M-V also in C-PCM and a vacuum, 6 runs (3 to 20 atoms): 11 to 579 s each on 4 vCPUs (AMD EPYC, Intel Xeon).", "vibrations by B3LYP-D4 in C-PCM water, in PySCF, 2 runs (19 to 20 atoms): 291 to 421 s each on 16 vCPUs (Intel Xeon).", "a search of outer waters by a learned potential (OrbMol-v2, with a cheap continuum), 7 runs (40 to 56 atoms): 620 to 1,268 s each on 32 vCPUs (AMD EPYC, Intel Xeon).", "relaxation with outer waters by B3LYP-D4 in C-PCM water, in PySCF, 7 runs (40 to 56 atoms): 320 to 1,541 s each on 16 vCPUs (AMD EPYC, Intel Xeon).", "vibrations with outer waters by B3LYP-D4 in C-PCM water, in PySCF, 12 runs (40 to 56 atoms): 1,091 to 2,632 s each on 32 vCPUs (AMD EPYC, Intel Xeon).", "def2-TZVPD single points in PySCF, in three functionals in SMD water, 3 runs (55 atoms): 912 to 1,044 s each on 16 vCPUs (AMD EPYC).", "def2-TZVPD single points in PySCF, in three functionals in SMD water, 3 runs (40 atoms): 1,095 to 1,129 s each on 8 vCPUs (Intel Xeon).", "def2-TZVPD single points in PySCF, in three functionals in SMD water (56 atoms): 696 s on 32 vCPUs (AMD EPYC)."]}